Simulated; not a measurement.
{"subject": "A step of wet etching: the Si–O bond of SiF₃–OSi(OH)₃, attacked in water by HF, with 4 further water molecules", "context": "The cluster is a free molecule that stands for one site of SiO₂, with no lattice to hold it. The etchant is met in dilute HF. Clusters and etchants are crossed systematically, so this needn't be a workable etch, and one step's rate isn't a film's etch rate.", "cluster_smiles": "O[Si](O)(O)[O:2][Si:1](F)(F)F", "etchant_smiles": "[FH:3]", "numbered_atoms": "1 is the centre, 2 leaves it, and 3 or an atom like it attacks. Protons on N, O, S and halogens are free to move, so the names are of the starting forms.", "total_charge": 0, "method": {"search": "A learned potential (OrbMol-v2), with a correction for the solvent that we fitted to DFT, searched at random for the complexes, intermediates and saddles, with protons passing directly or by way of the other molecules. It kept only paths on which the named etchant breaks the named bond, though a water may bind the centre too, and which leave the cluster's other bonds whole. So an attack by another of the molecules, on another bond or on a capping group may be faster. Most of that search ran on a quicker network that we taught to copy the potential, which then refined the lowest. All structures are closed shells, so no path by way of radicals, or of the solid's own electrons and holes, was searched.", "structures_and_vibrations": "B3LYP-D4 in PySCF, in a C-PCM continuum of water with SMD's radii (but at least 2 Å for metals), then converged the lowest candidates, followed each saddle downhill to both its ends by relaxations in short steps, and gave the vibrations, by differences of its forces. Its basis is def2-SVP on H to F, and def2-TZVP on heavier atoms without the main groups' f functions, with diffuse functions on N, chalcogens and halogens. Every structure, vibration and energy here is from DFT or beyond. ", "energies": "Final energies are single points by PySCF, in the def2-TZVPD basis with density fitting, in SMD's continuum of water at 25 °C, with SMD18's radii for Br and I and at least 2 Å for each metal. Elements past Kr have def2's scalar-relativistic core potentials, and there is no other relativity, no spin–orbit coupling and no counterpoise correction. The second continuum is C-PCM, with 1.2 times the van der Waals radii (1.32 Å for H, and at least 2.4 Å for metals) and no surface tensions. The values in a vacuum are on the same structures. There most ions with two or more negative charges don't bind their last electrons, which only the basis holds in. CCSD(T) is a composite estimate of its basis limit in a vacuum, with ωB97M-V's solvation energy added: Hartree–Fock in quadruple zeta, MP2's correlation extrapolated from triple and quadruple zeta (both by PySCF), and Psi4's DLPNO-CCSD(T) less its local MP2 in triple zeta, with its normal cut-offs, but for a tight one on pairs and looser ones on triples. The bases are jun-cc-pV(n+d)Z for H, B to F and Al to Cl, cc-pwCVnZ for the d block, and aug-cc-pwCVnZ less its highest diffuse shell for the heavier p block, with core potentials from Cu on. The d block's outer cores and the heavier p block's d shells are correlated, and other cores are frozen. On 14 small reactions of ours, the local approximation was 0.014 eV (0.6% of their mean size) from canonical CCSD(T) on average, and at most 0.04 eV (3%), and bound every complex a little too weakly.", "charges_and_bond_orders": "Charges, Wiberg's bond orders (both in intrinsic atomic orbitals) and frontier levels are ωB97M-V's in SMD. Atoms are numbered by their lines in that point's own structure, and angles are in degrees.", "free_energies": "A free energy adds to each method's energy the zero-point and thermal terms of a rigid rotor and harmonic oscillator, with Grimme's free-rotor entropy for soft modes, at 1 mol/L. Each state is the lowest arrangement that was found for it, with no symmetry number or entropy of conformers, so values are for one bond. Changes of conformer and of hydrogen bonds, the moves of protons away from an intermediate's centre or within the reactants' and products' complexes, and a metal's uptake of water are all taken to be fast.", "barriers_and_rates": "The barrier is the largest rise in free energy along the path, from the separate reactants, their complex, or any intermediate that is reached before that rise's top. B3LYP-D4, with estimated thermal terms, judges which minima off the path are so reached. But where such a minimum seemed deep enough to raise the barrier, and its way in lay within about 30 kJ/mol of that top, ωB97M-V at 25 °C settles it for all methods. Every method's barrier is along the path that is lowest by ωB97M-V, which needn't be its own lowest. Rates are Eyring's, with no tunnelling or recrossing. The continuum is that of pure water at 25 °C at every temperature, which is a rough stand-in for a hot or concentrated bath, and its own entropy is counted in the energy. Bringing molecules together costs a gas's entropy here, so a barrier from the separate reactants probably grows too fast with temperature, by roughly 15 kJ/mol in 100 K, and these rates give no reliable activation energy."}, "known_errors": "These calculations missed their check against measurements, in every method. On 31 measured rates of molecules in water, ωB97M-V's barriers are 13 kJ/mol (17%) off on average, which is over a hundredfold in rate. It orders 49 of 53 clearly different pairs of molecules' rates rightly, but its differences are about as far off as the measured ones are large. Against 19 etch rates of Si, Ge and their compounds, each taken as one site's barrier, it's 27 kJ/mol (30%) off, and orders only 16 of 21 clear pairs rightly, so it doesn't predict selectivities. Its 22 activation energies are 30 kJ/mol (51%) too low on average. No molecule tested an oxidation, fluoride's attack on Si, or any bond of Si or Ge but Si–O, and nothing tested HfO₂, ZrO₂, a low-k film or any III–V compound but AlN. For Si–O bonds, ωB97M-V's barriers are 13 kJ/mol (19%) too high on average for four methylsiloxanes with H₃O⁺ and OH⁻, but 30 (30%) too low against six etch rates of silica. In our own tests, three new searches in place of the one, with an earlier and less thorough way of following them up, moved 102 barriers by 4 kJ/mol (6%) on average, 13 of them by over 10, and by at most 26. Converging and vibrating the structures again in a triple-zeta basis on every atom moved 21 smaller cases' barriers by 1.2 kJ/mol (1.4%) on average, and by at most 4. The forces leave out the grid's response. Adding it, on a finer grid, moved 34 structures' free energies by 0.3 kJ/mol on average (0.4% of a typical barrier), and by at most 3.", "separate_reactants": {"about": "The zero of every level is the cluster alone at 1 mol/L, and the etchant together with its waters at 1 mol/L, each in the continuum.", "cluster": {"centre": "Si6", "centre's_charge": 2.16, "centre's_neighbours": [{"atoms": "Si6–O5", "group": "O(Si), which leaves", "length_ang": 1.58, "bond_order": 0.79, "charge": -1.03, "hydrogen_bonds_accepted": 0}, {"atoms": "Si6–F7", "group": "F", "length_ang": 1.584, "bond_order": 0.66, "charge": -0.57, "hydrogen_bonds_accepted": 0, "angle_from_the_leaving_atom": 112}, {"atoms": "Si6–F8", "group": "F", "length_ang": 1.582, "bond_order": 0.67, "charge": -0.57, "hydrogen_bonds_accepted": 0, "angle_from_the_leaving_atom": 111}, {"atoms": "Si6–F9", "group": "F", "length_ang": 1.584, "bond_order": 0.66, "charge": -0.57, "hydrogen_bonds_accepted": 0, "angle_from_the_leaving_atom": 112}], "highest_filled_eV": -11.769, "lowest_empty_eV": 0.443, "imaginary_modes_counted_as_real_per_cm": ["36i"]}, "etchant_with_its_waters": {"molecules": "HF + 4 H₂O", "highest_filled_eV": -11.544, "imaginary_modes_counted_as_real_per_cm": ["13i"]}}, "mechanism": "associative: the centre takes a new group, and the bond breaks afterwards", "lowest_path_found": [{"point": "the reactants' complex", "molecules": "Si₂H₃O₄F₃ + HF + 4 H₂O", "free_energy_at_25_C_kJ_per_mol": {"ωB97M-V": 14.8, "PBE0-D3(BJ)": 12.0, "r²SCAN-D4": 5.8, "LC-ωPBE-D3(BJ)": 16.3, "ωB97M-V in C-PCM": 21.9}, "energy_without_thermal_terms_by_ωB97M-V_kJ_per_mol": -50.5, "centre": "Si6", "centre's_charge": 2.14, "centre's_neighbours": [{"atoms": "Si6–O5", "group": "O(Si), which leaves", "length_ang": 1.572, "bond_order": 0.8, "charge": -1.02, "hydrogen_bonds_accepted": 0}, {"atoms": "Si6–F7", "group": "F", "length_ang": 1.583, "bond_order": 0.66, "charge": -0.56, "hydrogen_bonds_accepted": 0, "angle_from_the_leaving_atom": 113}, {"atoms": "Si6–F8", "group": "F", "length_ang": 1.584, "bond_order": 0.66, "charge": -0.56, "hydrogen_bonds_accepted": 0, "angle_from_the_leaving_atom": 114}, {"atoms": "Si6–F9", "group": "F", "length_ang": 1.59, "bond_order": 0.65, "charge": -0.57, "hydrogen_bonds_accepted": 0, "angle_from_the_leaving_atom": 111}], "imaginary_modes_counted_as_real_per_cm": ["41i"]}, {"point": "saddle 1", "what": "Between the two ends of its descents, Si6–F10 forms and H18 moves from F10 to O12.", "unstable_mode_per_cm": "86i", "that_mode_mostly_changes": ["Si6–F10", "F10–H18"], "free_energy_at_25_C_kJ_per_mol": {"ωB97M-V": 24.6, "PBE0-D3(BJ)": 23.4, "r²SCAN-D4": 13.4, "LC-ωPBE-D3(BJ)": 27.2, "ωB97M-V in C-PCM": 35.9}, "energy_without_thermal_terms_by_ωB97M-V_kJ_per_mol": -46.3, "centre": "Si6", "centre's_charge": 2.12, "centre's_neighbours": [{"atoms": "Si6–O5", "group": "O(Si), which leaves", "length_ang": 1.577, "bond_order": 0.78, "charge": -1.02, "hydrogen_bonds_accepted": 0}, {"atoms": "Si6–F7", "group": "F", "length_ang": 1.586, "bond_order": 0.66, "charge": -0.57, "hydrogen_bonds_accepted": 0, "angle_from_the_leaving_atom": 116}, {"atoms": "Si6–F8", "group": "F", "length_ang": 1.587, "bond_order": 0.66, "charge": -0.57, "hydrogen_bonds_accepted": 0, "angle_from_the_leaving_atom": 116}, {"atoms": "Si6–F9", "group": "F", "length_ang": 1.604, "bond_order": 0.63, "charge": -0.59, "hydrogen_bonds_accepted": 0, "angle_from_the_leaving_atom": 107}, {"atoms": "Si6–F10", "group": "F", "length_ang": 2.58, "bond_order": 0.1, "charge": -0.62, "hydrogen_bonds_accepted": 2, "angle_from_the_leaving_atom": 80}], "other_changing_bonds": [{"atoms": "F10–H18", "length_ang": 1.237, "bond_order": 0.33}, {"atoms": "O12–H18", "length_ang": 1.125, "bond_order": 0.51}]}, {"point": "intermediate 1", "what": "an adduct", "molecules": "Si₂H₃O₄F₄⁻ + H₃O⁺ + 3 H₂O", "free_energy_at_25_C_kJ_per_mol": {"ωB97M-V": -12.9, "PBE0-D3(BJ)": -10.3, "r²SCAN-D4": -18.2, "LC-ωPBE-D3(BJ)": -9.9, "ωB97M-V in C-PCM": -1.0}, "energy_without_thermal_terms_by_ωB97M-V_kJ_per_mol": -88.9, "centre": "Si6", "centre's_charge": 2.05, "centre's_neighbours": [{"atoms": "Si6–O5", "group": "O(Si), which leaves", "length_ang": 1.646, "bond_order": 0.68, "charge": -1.03, "hydrogen_bonds_accepted": 0}, {"atoms": "Si6–F7", "group": "F", "length_ang": 1.721, "bond_order": 0.48, "charge": -0.6, "hydrogen_bonds_accepted": 1, "angle_from_the_leaving_atom": 90}, {"atoms": "Si6–F8", "group": "F", "length_ang": 1.685, "bond_order": 0.53, "charge": -0.63, "hydrogen_bonds_accepted": 0, "angle_from_the_leaving_atom": 94}, {"atoms": "Si6–F9", "group": "F", "length_ang": 1.628, "bond_order": 0.61, "charge": -0.59, "hydrogen_bonds_accepted": 0, "angle_from_the_leaving_atom": 122}, {"atoms": "Si6–F10", "group": "F", "length_ang": 1.641, "bond_order": 0.58, "charge": -0.59, "hydrogen_bonds_accepted": 1, "angle_from_the_leaving_atom": 119}]}, {"point": "saddle 2", "what": "Between the two ends of its descents, Si6–O11 forms.", "unstable_mode_per_cm": "75i", "that_mode_mostly_changes": ["Si6–O11"], "free_energy_at_25_C_kJ_per_mol": {"ωB97M-V": 12.5, "PBE0-D3(BJ)": 19.4, "r²SCAN-D4": 7.9, "LC-ωPBE-D3(BJ)": 18.2, "ωB97M-V in C-PCM": 22.2}, "energy_without_thermal_terms_by_ωB97M-V_kJ_per_mol": -64.6, "centre": "Si6", "centre's_charge": 2.03, "centre's_neighbours": [{"atoms": "Si6–O5", "group": "O(Si), which leaves", "length_ang": 1.68, "bond_order": 0.63, "charge": -1.03, "hydrogen_bonds_accepted": 0}, {"atoms": "Si6–F7", "group": "F", "length_ang": 1.631, "bond_order": 0.58, "charge": -0.61, "hydrogen_bonds_accepted": 0, "angle_from_the_leaving_atom": 106}, {"atoms": "Si6–F8", "group": "F", "length_ang": 1.675, "bond_order": 0.54, "charge": -0.63, "hydrogen_bonds_accepted": 0, "angle_from_the_leaving_atom": 91}, {"atoms": "Si6–F9", "group": "F", "length_ang": 1.652, "bond_order": 0.58, "charge": -0.61, "hydrogen_bonds_accepted": 0, "angle_from_the_leaving_atom": 151}, {"atoms": "Si6–F10", "group": "F", "length_ang": 1.711, "bond_order": 0.49, "charge": -0.59, "hydrogen_bonds_accepted": 1, "angle_from_the_leaving_atom": 88}, {"atoms": "Si6–O11", "group": "OH₂", "length_ang": 2.741, "bond_order": 0.09, "charge": -0.72, "hydrogen_bonds_accepted": 1, "angle_from_the_leaving_atom": 77}]}, {"point": "intermediate 2", "what": "an adduct", "molecules": "Si₂H₅O₅F₄⁻ + H₃O⁺ + 2 H₂O", "free_energy_at_25_C_kJ_per_mol": {"ωB97M-V": -1.1, "PBE0-D3(BJ)": 10.1, "r²SCAN-D4": -3.6, "LC-ωPBE-D3(BJ)": 4.1, "ωB97M-V in C-PCM": 13.3}, "energy_without_thermal_terms_by_ωB97M-V_kJ_per_mol": -88.9, "centre": "Si6", "centre's_charge": 1.98, "centre's_neighbours": [{"atoms": "Si6–O5", "group": "O(Si), which leaves", "length_ang": 1.714, "bond_order": 0.57, "charge": -1.04, "hydrogen_bonds_accepted": 0}, {"atoms": "Si6–F7", "group": "F", "length_ang": 1.671, "bond_order": 0.54, "charge": -0.64, "hydrogen_bonds_accepted": 0, "angle_from_the_leaving_atom": 96}, {"atoms": "Si6–F8", "group": "F", "length_ang": 1.685, "bond_order": 0.53, "charge": -0.64, "hydrogen_bonds_accepted": 0, "angle_from_the_leaving_atom": 171}, {"atoms": "Si6–F9", "group": "F", "length_ang": 1.696, "bond_order": 0.51, "charge": -0.64, "hydrogen_bonds_accepted": 0, "angle_from_the_leaving_atom": 92}, {"atoms": "Si6–F10", "group": "F", "length_ang": 1.736, "bond_order": 0.46, "charge": -0.6, "hydrogen_bonds_accepted": 1, "angle_from_the_leaving_atom": 89}, {"atoms": "Si6–O11", "group": "OH₂", "length_ang": 1.95, "bond_order": 0.36, "charge": -0.69, "hydrogen_bonds_accepted": 0, "angle_from_the_leaving_atom": 87}]}, {"point": "saddle 3", "what": "Between the two ends of its descents, H18 moves from O12 to O5.", "unstable_mode_per_cm": "441i", "that_mode_mostly_changes": ["O5–H18", "O12–H18"], "free_energy_at_25_C_kJ_per_mol": {"ωB97M-V": -6.5, "PBE0-D3(BJ)": 4.2, "r²SCAN-D4": -12.1, "LC-ωPBE-D3(BJ)": -3.5, "ωB97M-V in C-PCM": 8.8}, "energy_without_thermal_terms_by_ωB97M-V_kJ_per_mol": -81.0, "note": "By ωB97M-V, with the thermal terms, it lies under a neighbouring minimum, and so is no barrier from that side.", "centre": "Si6", "centre's_charge": 1.99, "centre's_neighbours": [{"atoms": "Si6–O5", "group": "O(Si), which leaves", "length_ang": 1.852, "bond_order": 0.43, "charge": -0.93, "hydrogen_bonds_accepted": 1}, {"atoms": "Si6–F7", "group": "F", "length_ang": 1.677, "bond_order": 0.54, "charge": -0.64, "hydrogen_bonds_accepted": 0, "angle_from_the_leaving_atom": 177}, {"atoms": "Si6–F8", "group": "F", "length_ang": 1.675, "bond_order": 0.52, "charge": -0.64, "hydrogen_bonds_accepted": 0, "angle_from_the_leaving_atom": 88}, {"atoms": "Si6–F9", "group": "F", "length_ang": 1.674, "bond_order": 0.54, "charge": -0.63, "hydrogen_bonds_accepted": 0, "angle_from_the_leaving_atom": 90}, {"atoms": "Si6–F10", "group": "F", "length_ang": 1.691, "bond_order": 0.5, "charge": -0.63, "hydrogen_bonds_accepted": 0, "angle_from_the_leaving_atom": 88}, {"atoms": "Si6–O11", "group": "OH₂", "length_ang": 1.87, "bond_order": 0.42, "charge": -0.71, "hydrogen_bonds_accepted": 0, "angle_from_the_leaving_atom": 88}], "other_changing_bonds": [{"atoms": "O5–H18", "length_ang": 1.241, "bond_order": 0.38}, {"atoms": "O12–H18", "length_ang": 1.178, "bond_order": 0.45}], "other_imaginary_modes_counted_as_real_per_cm": ["11i"]}, {"point": "intermediate 3", "what": "an adduct", "molecules": "Si₂H₆O₅F₄ + 3 H₂O", "free_energy_at_25_C_kJ_per_mol": {"ωB97M-V": -12.2, "PBE0-D3(BJ)": 1.4, "r²SCAN-D4": -12.7, "LC-ωPBE-D3(BJ)": -6.8, "ωB97M-V in C-PCM": 0.6}, "energy_without_thermal_terms_by_ωB97M-V_kJ_per_mol": -91.8, "centre": "Si6", "centre's_charge": 2.0, "centre's_neighbours": [{"atoms": "Si6–O5", "group": "OH(Si), which leaves", "length_ang": 1.906, "bond_order": 0.38, "charge": -0.86, "hydrogen_bonds_accepted": 0}, {"atoms": "Si6–F7", "group": "F", "length_ang": 1.665, "bond_order": 0.55, "charge": -0.63, "hydrogen_bonds_accepted": 0, "angle_from_the_leaving_atom": 177}, {"atoms": "Si6–F8", "group": "F", "length_ang": 1.667, "bond_order": 0.55, "charge": -0.63, "hydrogen_bonds_accepted": 0, "angle_from_the_leaving_atom": 89}, {"atoms": "Si6–F9", "group": "F", "length_ang": 1.685, "bond_order": 0.51, "charge": -0.62, "hydrogen_bonds_accepted": 0, "angle_from_the_leaving_atom": 86}, {"atoms": "Si6–F10", "group": "F", "length_ang": 1.665, "bond_order": 0.53, "charge": -0.64, "hydrogen_bonds_accepted": 0, "angle_from_the_leaving_atom": 87}, {"atoms": "Si6–O11", "group": "OH₂", "length_ang": 1.858, "bond_order": 0.43, "charge": -0.7, "hydrogen_bonds_accepted": 0, "angle_from_the_leaving_atom": 87}]}, {"point": "saddle 4", "what": "Between the two ends of its descents, Si6–O5 breaks.", "unstable_mode_per_cm": "44i", "that_mode_mostly_changes": ["O5–Si6"], "free_energy_at_25_C_kJ_per_mol": {"ωB97M-V": 11.0, "PBE0-D3(BJ)": 16.7, "r²SCAN-D4": 5.6, "LC-ωPBE-D3(BJ)": 15.4, "ωB97M-V in C-PCM": 20.9}, "energy_without_thermal_terms_by_ωB97M-V_kJ_per_mol": -64.0, "centre": "Si6", "centre's_charge": 2.06, "centre's_neighbours": [{"atoms": "Si6–O5", "group": "OH(Si), which leaves", "length_ang": 3.071, "bond_order": 0.04, "charge": -0.92, "hydrogen_bonds_accepted": 0}, {"atoms": "Si6–F7", "group": "F", "length_ang": 1.619, "bond_order": 0.61, "charge": -0.6, "hydrogen_bonds_accepted": 0, "angle_from_the_leaving_atom": 176}, {"atoms": "Si6–F8", "group": "F", "length_ang": 1.636, "bond_order": 0.6, "charge": -0.6, "hydrogen_bonds_accepted": 0, "angle_from_the_leaving_atom": 72}, {"atoms": "Si6–F9", "group": "F", "length_ang": 1.682, "bond_order": 0.52, "charge": -0.61, "hydrogen_bonds_accepted": 1, "angle_from_the_leaving_atom": 81}, {"atoms": "Si6–F10", "group": "F", "length_ang": 1.66, "bond_order": 0.56, "charge": -0.63, "hydrogen_bonds_accepted": 0, "angle_from_the_leaving_atom": 87}, {"atoms": "Si6–O11", "group": "OH₂", "length_ang": 1.727, "bond_order": 0.57, "charge": -0.73, "hydrogen_bonds_accepted": 0, "angle_from_the_leaving_atom": 72}]}, {"point": "the products' complex", "molecules": "SiHOF₄⁻ + SiH₄O₄ + H₃O⁺ + 2 H₂O", "free_energy_at_25_C_kJ_per_mol": {"ωB97M-V": -0.2, "PBE0-D3(BJ)": 1.6, "r²SCAN-D4": -6.4, "LC-ωPBE-D3(BJ)": 3.7, "ωB97M-V in C-PCM": 17.3}, "energy_without_thermal_terms_by_ωB97M-V_kJ_per_mol": -75.9, "centre": "Si6", "centre's_charge": 2.05, "centre's_neighbours": [{"atoms": "Si6–O5", "group": "OH(Si), which leaves", "length_ang": 5.381, "bond_order": 0, "charge": -0.93, "hydrogen_bonds_accepted": 0}, {"atoms": "Si6–F7", "group": "F", "length_ang": 1.631, "bond_order": 0.6, "charge": -0.6, "hydrogen_bonds_accepted": 0}, {"atoms": "Si6–F8", "group": "F", "length_ang": 1.713, "bond_order": 0.5, "charge": -0.61, "hydrogen_bonds_accepted": 1}, {"atoms": "Si6–F9", "group": "F", "length_ang": 1.628, "bond_order": 0.61, "charge": -0.6, "hydrogen_bonds_accepted": 0}, {"atoms": "Si6–F10", "group": "F", "length_ang": 1.698, "bond_order": 0.51, "charge": -0.62, "hydrogen_bonds_accepted": 1}, {"atoms": "Si6–O13", "group": "OH", "length_ang": 1.662, "bond_order": 0.69, "charge": -0.87, "hydrogen_bonds_accepted": 1}], "imaginary_modes_counted_as_real_per_cm": ["2i"]}], "barrier": {"at_25_C_kJ_per_mol": {"ωB97M-V": 25.5, "PBE0-D3(BJ)": 29.7, "r²SCAN-D4": 26.1, "LC-ωPBE-D3(BJ)": 28.0, "ωB97M-V in C-PCM": 35.9}, "range_over_the_methods_kJ_per_mol": 10.4, "that_range_as_percent_of_ωB97M-V's_barrier": 41, "by_ωB97M-V_it_runs": "from intermediate 1 to saddle 2", "its_parts_by_ωB97M-V_kJ_per_mol": {"energy_in_a_vacuum": 45.5, "the_continuum": -21.2, "zero_point_energy": -1.2, "thermal_enthalpy": -2.1, "minus_T_times_entropy": 4.4}, "the_same_rise_by_the_structures'_B3LYP-D4_kJ_per_mol": 26.6}, "rates": [{"celsius": 25, "barrier_by_ωB97M-V_kJ_per_mol": 25.5, "log10_of_the_rate_per_second_with_1_mol_per_L_of_etchant": {"ωB97M-V": 8.3, "PBE0-D3(BJ)": 7.6, "r²SCAN-D4": 8.2, "LC-ωPBE-D3(BJ)": 7.9, "ωB97M-V in C-PCM": 6.5}}, {"celsius": 80, "barrier_by_ωB97M-V_kJ_per_mol": 36.7, "log10_of_the_rate_per_second_with_1_mol_per_L_of_etchant": {"ωB97M-V": 7.4, "PBE0-D3(BJ)": 7.6, "r²SCAN-D4": 8.9, "LC-ωPBE-D3(BJ)": 7.1, "ωB97M-V in C-PCM": 5.8}}], "net_reaction": {"about": "That bond's reaction with the neutral reagent, between separate molecules in the continuum with no explicit water, each at 1 mol/L but for water, which is pure. Against eight measured equilibria, ωB97M-V's net reactions are 28 kJ/mol (109%) too favourable for the four in which HF replaces a borate's OH, and 6 (47%) off on average for the rest. Against the NBS tables (Wagman et al., J. Phys. Chem. Ref. Data 11, Suppl. 2, 1982), ωB97M-V in SMD hydrates a lone HF 14 kJ/mol (43%) too weakly, and a water 4 kJ/mol (16%) too strongly, which by itself makes the side with HF too high.", "smiles": "F + O[Si](O)(O)O[Si](F)(F)F >> F[Si](F)(F)F + O[Si](O)(O)O", "free_energy_at_25_C_kJ_per_mol": {"ωB97M-V": -12.5, "PBE0-D3(BJ)": -11.0, "r²SCAN-D4": -15.7, "LC-ωPBE-D3(BJ)": -8.5, "CCSD(T)": -12.9, "ωB97M-V in C-PCM": -8.7}, "energy_without_thermal_terms_by_ωB97M-V_kJ_per_mol": -4.9}, "other_saddles_or_held_points": {"about": "These are the structures' own B3LYP-D4 energies, with no thermal terms, above the reactants' complex. None is on the paths above.", "list": [{"between": ["intermediate 2", "an adduct"], "is_a_saddle": true, "energy_kJ_per_mol": 19.3, "changing_bonds_ang": ["Si–F 2.42", "F–H 1.08", "O–H 1.28"]}, {"between": ["the reactants' complex", "an adduct"], "is_a_saddle": true, "energy_kJ_per_mol": 20.4, "changing_bonds_ang": ["Si–O 2.25"]}, {"between": ["the products' complex", "intermediate 2"], "is_a_saddle": true, "energy_kJ_per_mol": 27.3, "changing_bonds_ang": ["O–Si 1.88", "O–H 1.28", "O–H 1.48", "O–H 1.15", "O–H 1.05"]}]}, "starts_in_the_search": 9762, "series": ["Si–OSi(OH)₃, with OH or F on the centre, in which what changes is the number of F groups on the centre", "SiF–OSi(OH)₃, with F or OSi(OH)₃ on the centre, in which what changes is the number of OSi(OH)₃ groups on the centre", "SiF₃ bound to another Si through O, in which what changes is the group that leaves", "SiF₃ bound to a glass's dopant through O, in which what changes is the group that leaves", "MF₃–OM(OH)₃, in which what changes is the element M", "MF₃–OSi(OH)₃, in which what changes is the element M", "SiF₃–OSi(OH)₃ with each etchant"], "structures_ang": {"the separate cluster": ["O -0.281 1.280 1.276", "Si -0.908 -0.029 0.536", "O -2.305 0.234 -0.246", "O -1.263 -1.268 1.523", "O 0.275 -0.456 -0.522", "Si 1.671 -0.263 -1.237", "F 1.926 1.240 -1.670", "F 1.758 -1.148 -2.545", "F 2.882 -0.685 -0.307", "H -0.795 1.749 1.951", "H -2.367 0.950 -0.896", "H -0.592 -1.604 2.136"], "the reactants' complex": ["O 1.801 0.992 0.029", "Si 0.981 0.728 -1.346", "O 2.026 0.932 -2.581", "O -0.271 1.737 -1.536", "O 0.432 -0.822 -1.314", "Si -0.338 -2.189 -1.403", "F 0.422 -3.375 -0.680", "F -1.817 -2.120 -0.840", "F -0.487 -2.649 -2.918", "F -0.255 -1.734 1.649", "O -2.643 0.935 -0.505", "O -1.440 0.300 1.865", "O 2.350 -1.104 1.502", "O 0.374 2.266 2.034", "H 2.089 0.192 0.570", "H 1.683 0.971 -3.487", "H -1.157 1.489 -1.167", "H -0.796 -0.804 1.736", "H -3.026 0.178 -0.977", "H -3.353 1.595 -0.457", "H -1.925 0.503 1.027", "H -0.783 1.044 1.983", "H 2.834 -1.799 1.029", "H 1.428 -1.442 1.590", "H 0.982 1.915 1.343", "H 0.891 2.262 2.854"], "saddle 1": ["O 1.810 1.016 0.032", "Si 0.979 0.724 -1.334", "O 2.021 0.901 -2.577", "O -0.259 1.751 -1.534", "O 0.412 -0.812 -1.283", "Si -0.334 -2.201 -1.242", "F 0.490 -3.407 -0.624", "F -1.834 -2.180 -0.726", "F -0.515 -2.670 -2.765", "F -0.179 -1.722 1.288", "O -2.649 0.999 -0.468", "O -1.415 0.230 1.780", "O 2.349 -1.069 1.524", "O 0.313 2.171 2.046", "H 2.113 0.225 0.578", "H 1.673 0.896 -3.482", "H -1.144 1.523 -1.158", "H -0.827 -0.700 1.545", "H -3.080 0.288 -0.970", "H -3.323 1.691 -0.366", "H -1.932 0.488 0.967", "H -0.758 0.985 1.944", "H 2.904 -1.742 1.101", "H 1.423 -1.425 1.486", "H 0.954 1.879 1.356", "H 0.808 2.159 2.880"], "intermediate 1": ["O -0.354 1.812 1.611", "Si 0.665 0.527 1.725", "O 2.099 0.783 1.003", "O 0.907 0.299 3.326", "O -0.161 -0.669 0.996", "Si 0.011 -2.259 0.608", "F -1.363 -2.169 -0.424", "F 1.371 -2.458 1.582", "F -0.759 -3.427 1.441", "F 0.907 -2.656 -0.709", "O 2.241 -0.241 -1.520", "O -2.793 1.537 0.423", "O -2.069 0.086 -1.525", "O 0.055 1.125 -2.432", "H -0.100 2.660 2.004", "H 2.220 0.465 0.075", "H 1.579 -0.342 3.603", "H 0.859 0.620 -2.153", "H 3.067 -0.159 -2.022", "H 2.052 -1.196 -1.471", "H -1.948 1.732 0.896", "H -3.149 2.396 0.147", "H -1.823 -0.790 -1.122", "H 0.071 1.130 -3.402", "H -1.196 0.499 -1.912", "H -2.391 0.697 -0.748"], "saddle 2": ["O 0.957 -2.172 -0.967", "Si -0.604 -1.719 -0.699", "O -1.618 -2.671 -1.558", "O -1.043 -1.876 0.874", "O -0.621 -0.149 -1.033", "Si -1.661 1.167 -1.124", "F -1.899 1.427 -2.717", "F -2.996 0.181 -0.894", "F -2.502 2.398 -0.412", "F -0.289 2.183 -1.022", "O -1.375 0.766 1.572", "O 1.103 1.365 2.438", "O 2.002 1.704 0.102", "O 3.054 -0.445 -0.739", "H 1.194 -3.112 -0.923", "H -1.433 -2.838 -2.495", "H -1.276 -2.739 1.247", "H 2.335 -1.119 -0.813", "H -2.166 1.055 2.050", "H -1.405 -0.215 1.571", "H 1.116 2.178 2.968", "H 0.146 1.191 2.229", "H 1.167 1.852 -0.419", "H 2.437 0.819 -0.228", "H 3.687 -0.807 -0.099", "H 1.690 1.576 1.089"], "intermediate 2": ["O -2.076 0.799 -2.283", "Si -0.725 0.868 -1.357", "O -0.812 2.118 -0.277", "O 0.564 1.094 -2.361", "O -0.435 -0.443 -0.506", "Si -1.192 -1.829 0.158", "F -0.984 -2.796 -1.189", "F -1.904 -3.065 1.056", "F -2.727 -1.300 -0.336", "F 0.345 -2.306 0.806", "O -1.442 -0.780 1.783", "O 2.127 -0.461 1.113", "O 0.356 1.216 2.006", "O 2.932 0.354 -1.145", "H -2.792 0.260 -1.905", "H -0.975 3.023 -0.583", "H 0.615 1.885 -2.918", "H 1.497 -1.226 0.957", "H -0.779 -0.061 1.977", "H -1.548 -1.311 2.590", "H 3.349 -0.358 -1.656", "H 1.540 0.273 1.496", "H 0.469 1.785 2.784", "H -0.007 1.776 1.278", "H 2.466 -0.140 0.179", "H 2.138 0.625 -1.667"], "saddle 3": ["O -0.938 -1.407 -2.836", "Si -1.295 -1.198 -1.259", "O -2.350 0.032 -0.993", "O -2.022 -2.552 -0.714", "O 0.032 -0.841 -0.362", "Si 1.621 -0.030 -0.855", "F 3.035 0.781 -1.252", "F 2.310 -0.683 0.525", "F 2.018 -1.354 -1.800", "F 0.778 0.714 -2.119", "O 1.117 1.432 0.196", "O -0.258 -1.126 2.022", "O 1.100 0.978 2.878", "O -1.262 2.423 -0.164", "H -0.316 -0.761 -3.211", "H -3.214 0.028 -1.433", "H -1.585 -3.408 -0.844", "H -0.094 -1.010 0.861", "H 0.206 1.843 0.020", "H 1.191 1.311 1.177", "H 0.144 -1.959 2.325", "H 0.240 -0.379 2.469", "H 0.646 1.633 3.433", "H 1.951 0.807 3.314", "H -1.760 1.644 -0.503", "H -1.295 3.080 -0.877"], "intermediate 3": ["O -1.270 -1.263 -2.817", "Si -1.444 -1.109 -1.204", "O -2.370 0.124 -0.718", "O -2.191 -2.441 -0.644", "O 0.076 -1.006 -0.500", "Si 1.579 0.016 -1.071", "F 2.856 0.976 -1.541", "F 1.911 -1.162 -2.202", "F 0.496 0.801 -2.096", "F 2.441 -0.749 0.131", "O 1.106 1.275 0.211", "O 0.232 -1.845 1.877", "O 1.149 0.581 2.784", "O -1.218 2.518 -0.140", "H -0.699 -0.611 -3.254", "H -1.978 1.013 -0.538", "H -1.903 -3.312 -0.956", "H 0.144 -1.380 0.474", "H 0.257 1.785 0.076", "H 1.160 1.020 1.177", "H 0.518 -1.036 2.364", "H -0.638 -2.078 2.237", "H 0.577 1.134 3.341", "H 2.021 0.602 3.212", "H -1.234 3.184 -0.847", "H -1.579 2.961 0.645"], "saddle 4": ["O -1.097 -0.852 -2.583", "Si -1.398 -1.323 -1.049", "O -2.413 -0.302 -0.245", "O -2.174 -2.760 -1.106", "O 0.010 -1.312 -0.243", "Si 2.013 0.830 -1.153", "F 3.006 1.978 -1.717", "F 2.292 -0.536 -2.007", "F 0.750 1.187 -2.206", "F 3.017 0.281 0.049", "O 1.039 1.524 0.093", "O -1.373 2.250 -0.074", "O 0.082 -1.440 2.469", "O 1.245 1.033 2.547", "H -0.469 -0.111 -2.684", "H -3.359 -0.317 -0.460", "H -1.797 -3.480 -1.634", "H 0.015 -1.376 0.744", "H 0.064 1.853 -0.049", "H 1.197 1.325 1.107", "H -1.866 1.397 -0.133", "H -1.598 2.737 -0.882", "H -0.790 -1.485 2.893", "H 0.573 -2.204 2.814", "H 2.156 0.983 2.878", "H 0.877 0.119 2.632"], "the products' complex": ["O 2.346 0.977 -1.086", "Si 1.998 -0.339 -1.981", "O 2.952 -0.481 -3.301", "O 0.407 -0.146 -2.388", "O 2.292 -1.722 -1.185", "Si -1.039 2.255 0.247", "F 0.007 2.441 1.485", "F 0.222 2.638 -0.847", "F -1.853 3.568 -0.265", "F -2.279 1.928 1.359", "O -1.456 -1.383 0.949", "O -2.327 -0.227 3.049", "O -1.266 0.765 -0.453", "O 1.026 -2.159 1.220", "H 1.662 1.674 -0.994", "H 2.966 0.246 -3.942", "H -0.025 -0.809 -2.948", "H -2.413 0.645 2.608", "H -0.503 -1.701 1.087", "H -1.817 -1.032 1.848", "H -3.227 -0.472 3.318", "H 1.474 -1.661 1.925", "H -1.408 -0.555 0.350", "H -0.690 0.522 -1.220", "H 1.849 -1.878 -0.318", "H 1.101 -3.093 1.481"]}, "run_times": ["search by a learned potential (OrbMol-v2) plus a model of solvation (26 atoms): 826 s on 32 vCPUs (AMD EPYC).", "convergence of saddles, with the descents to their ends, by B3LYP-D4 in C-PCM water, in PySCF, 8 runs (26 atoms): 414 to 937 s each on 8 vCPUs (AMD EPYC, Intel Xeon).", "relaxation of the lowest candidates by B3LYP-D4 in C-PCM water, in PySCF, 6 runs (26 atoms): 148 to 945 s each on 8 vCPUs (AMD EPYC, Intel Xeon).", "vibrations by B3LYP-D4 in C-PCM water, in PySCF, 9 runs (26 atoms): 541 to 792 s each on 32 vCPUs (AMD EPYC, Intel Xeon).", "def2-TZVPD single points in PySCF, in four functionals in SMD water, and in ωB97M-V also in C-PCM and a vacuum, 11 runs (26 atoms): 496 to 972 s each on 8 vCPUs (AMD EPYC, Intel Xeon).", "search by a learned potential (OrbMol-v2) plus a model of solvation, 2 runs (12 to 14 atoms): 83 to 386 s each on 16 vCPUs (AMD EPYC, Intel Xeon).", "relaxation of the lowest candidates by B3LYP-D4 in C-PCM water, in PySCF, 5 runs (2 to 14 atoms): 12 to 435 s each on 4 vCPUs (AMD EPYC, Intel Xeon).", "vibrations by B3LYP-D4 in C-PCM water, in PySCF (12 atoms): 113 s on 16 vCPUs (AMD EPYC).", "vibrations by B3LYP-D4 in C-PCM water, in PySCF, 4 runs (2 to 14 atoms): 7 to 233 s each on 4 vCPUs (AMD EPYC).", "search by a learned potential (OrbMol-v2) plus a model of solvation, 3 runs (2 to 9 atoms): 11 to 208 s each on 4 vCPUs (AMD EPYC, Intel Xeon).", "def2-TZVPD single points in PySCF, in four functionals in SMD water, and in ωB97M-V also in C-PCM and a vacuum, 5 runs (2 to 14 atoms): 11 to 251 s each on 4 vCPUs (AMD EPYC, Intel Xeon)."]}